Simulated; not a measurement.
{"material": "amorphous In₅₆Al₂₄Zn₂₀ oxide", "nominal_atomic_percent": {"Al": 10.0, "In": 23.33, "O": 58.33, "Zn": 8.33}, "how_its_cells_were_made": "The learned potential PET-MAD-S 1.6 cooled 6 melts of about 100 atoms (starting temperature 3100 to 3600 K) at 69 to 79 K/ps, with its pressure corrected to DFT's, to 45% of their starting temperature, and then to 300 K in a few ps. VASP, in r²SCAN+rVV10 without spin, then relaxed each glass's atoms and volume at 0 K. Springs kept the hot anions from pairing. So fast a quench leaves more disorder than a real glass has, and the composition may really crystallise or unmix.", "cell": "Number 3 of 6. One cell's values scatter about the glass's.", "atoms_in_the_cell": {"Al": 10, "In": 22, "O": 56, "Zn": 8}, "structure": {"method": "A learned potential's quench, last relaxed in r²SCAN+rVV10 by our DFT code.", "cubic_cell_side_angstrom": 10.65, "positions_angstrom": {"Al": [[9.7, 9.14, 1.18], [6.71, 8.18, 9.61], [9.33, 8.35, 9.3], [7.37, 4.4, 1.39], [1.77, 3.59, 10.1], [0.82, 1.02, 5.2], [0.83, 5.89, 3.46], [6.02, 1.95, 3.15], [8.64, 2.45, 4.88], [0.97, 9.08, 7.46]], "In": [[10.64, 3.12, 2.21], [7.12, 8.21, 6.04], [3.11, 2.85, 4.19], [9.72, 5.75, 0.41], [10.17, 6.51, 6.47], [4.54, 4.25, 1.62], [3.51, 9.36, 10.0], [0.48, 0.77, 9.99], [2.64, 1.3, 7.63], [7.01, 7.64, 2.51], [1.63, 6.76, 9.25], [5.85, 2.83, 6.45], [5.02, 10.23, 4.41], [8.2, 5.21, 4.27], [2.58, 5.04, 6.19], [1.73, 10.6, 2.58], [6.57, 10.53, 0.57], [10.33, 3.19, 7.6], [4.59, 5.53, 9.45], [3.17, 7.5, 1.89], [7.41, 5.51, 8.25], [8.9, 0.1, 7.39]], "O": [[10.42, 9.76, 8.66], [2.07, 2.25, 5.85], [10.55, 7.42, 8.27], [2.52, 8.54, 8.25], [5.15, 1.65, 4.75], [8.44, 9.57, 10.64], [4.63, 1.65, 7.86], [0.24, 10.36, 4.1], [0.17, 10.47, 1.18], [2.02, 4.8, 4.16], [3.07, 9.48, 1.38], [5.52, 9.71, 9.47], [1.56, 7.5, 3.18], [2.48, 0.42, 9.54], [8.85, 9.4, 5.7], [1.31, 1.86, 3.43], [6.52, 3.62, 2.7], [0.41, 5.16, 1.96], [8.11, 6.41, 6.51], [6.17, 8.28, 0.75], [6.63, 6.55, 4.35], [6.64, 1.83, 10.44], [0.87, 8.08, 5.98], [3.04, 9.95, 4.18], [1.49, 2.78, 8.57], [3.33, 7.1, 10.5], [5.72, 7.07, 8.54], [1.28, 10.64, 6.68], [7.15, 1.12, 7.0], [5.8, 4.15, 8.22], [7.64, 3.66, 5.67], [7.82, 8.88, 8.23], [9.56, 1.58, 8.85], [6.07, 4.83, 0.27], [3.62, 6.92, 5.56], [3.54, 3.85, 10.37], [10.39, 7.81, 0.2], [5.79, 0.38, 2.36], [7.74, 1.41, 3.82], [8.16, 6.89, 9.76], [4.18, 2.49, 2.49], [8.94, 8.76, 2.71], [9.49, 3.58, 3.84], [8.86, 4.18, 8.68], [0.57, 4.8, 6.69], [8.87, 3.68, 0.79], [8.11, 5.88, 2.05], [3.08, 5.81, 8.05], [1.01, 2.47, 0.56], [5.26, 9.22, 6.46], [9.9, 1.73, 5.94], [10.01, 6.44, 4.35], [4.46, 6.08, 2.57], [4.39, 4.15, 5.46], [0.8, 5.06, 9.98], [6.66, 9.08, 4.07]], "Zn": [[8.3, 10.26, 3.93], [2.44, 8.27, 4.84], [4.15, 7.72, 7.26], [5.79, 10.64, 7.76], [5.22, 2.64, 9.47], [10.27, 8.55, 4.37], [8.25, 2.67, 9.81], [4.86, 5.82, 4.5]]}}, "density": {"method": "The volume that VASP's r²SCAN+rVV10 gave after the learned potential's quench.", "known_error": "It was 4% from the measured density (root mean square) in 45 oxide glasses and dense films.", "g_per_cm3": 5.79}, "thermal_conductivity": {"method": "Calculated by the harmonic theory of Allen and Feldman, in r²SCAN+rVV10 without spin, by our plane-wave PAW DFT code. That relaxed the cell's atoms again at its volume, to 0.003 eV/Å, and found its force constants by perturbation theory, at 500 eV and Γ. They were interpolated to 4×4×4 wavevectors, with the long-ranged forces of the Born charges. A mode's diffusivity sums its couplings to the others by the heat flux, and we gave that sum's delta function a Gaussian's standard deviation of 1.2 meV, which is four spacings of the lower half of the modes. The modes have Bose–Einstein statistics, and the structure is frozen at every temperature. Anharmonicity, the long free paths of sound waves, any electrons' heat and a film's interfaces are left out.", "known_error": "It usually reads low, and it failed its check on films. For about 55 bulk oxide glasses at room temperature, it gave a median 0.8 of the measured value, and 0.65 to 1.1 for eight in ten. About a quarter of those were measured as diffusivities, which we multiplied by our own heat capacities. For 19 oxide and nitride films the median was 0.8 too, but that range was 0.5 to 1.6, and it predicted the changes between one laboratory's films no better than assuming none. In–Zn and In–Ga–Zn oxides read 0.45 to 0.75, and no oxide of Hf or Zr could be checked. Other temperatures are nearly unchecked, and the cold values can be much lower still, as Si₃N₄'s was at 100 K.", "at_300_k_w_per_m_k": 0.738, "along_x_y_and_z_at_300_k_w_per_m_k": [0.706, 0.745, 0.763], "by_temperature_w_per_m_k": {"100 K": 0.409, "150 K": 0.539, "200 K": 0.63, "250 K": 0.693, "300 K": 0.738, "400 K": 0.793, "500 K": 0.823, "600 K": 0.841}}, "dielectric_response": {"method": "Perturbation theory in r²SCAN+rVV10 by our DFT code, on a shifted 2×2×2 mesh, with the ions' part from the harmonic modes at Γ. One soft mode can dominate that part in a cell.", "known_error": "These weren't themselves checked against measurements. In 356 oxide cells both constants were a median 2% above those of a method in VASP, whose static constant erred by about 25% against measured oxides. That one was 1.6 to 1.8 times too high for five of nine films with much La or Zr, and only 0.4 to 0.6 of the four highest measured constants, those of Nb₂O₅, SrTa₂O₆, LaLuO₃ and a bismuth borate.", "electronic_dielectric_constant": 3.96, "static_dielectric_constant": 13.4, "mean_born_charges_e": {"Al": 2.79, "In": 3.19, "O": -2.05, "Zn": 2.12}}, "run_times": ["r²SCAN+rVV10 relaxation, perturbation theory with a field and Allen–Feldman sums in our DFT code (96 atoms): 559 s on 16 vCPUs (AMD EPYC)."]}